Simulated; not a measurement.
{"material": "amorphous Ta₅₇Mg₃₃Al₁₀ oxide", "family": "amorphous high-κ oxides", "design": {"base": "Ta", "second": "Al", "second_percent": 10, "third": "Mg", "third_percent": 33, "fourth": null, "fourth_percent": 0, "nitrogen": 0}, "nominal_atomic_percent": {"Al": 3.44, "Mg": 11.36, "O": 65.58, "Ta": 19.62}, "method": "One cell of this glass, which learned potentials quenched from the melt and DFT then relaxed. One cell's values scatter about the glass's. Springs kept the hot anions from pairing. So fast a quench leaves more disorder than a real glass has, and the composition may really crystallise or unmix. VASP then calculated the cells in r²SCAN+rVV10 at one k-point, without spin. A cell counts as relaxed if no force is over 0.15 eV/Å. A learned potential proposes how the ions follow a strain or a field, and directions in which it slides are pinned. That can leave one cell's modulus a fifth too high. The moduli are Voigt's averages, an upper bound. Neighbours are counted within 1.32 times the cation's usual distance to its three nearest anions, and their means are over the cations. The mean bond length averages each kind of bond's median. The formation energy is from the elements' crystals and molecules, whose runs had their own cutoff and k-meshes, with no correction. The electrons' responses are plain r²SCAN's. The spectrum is of independent electrons on a finer mesh, with the empty bands raised by HSE06's shift. Tauc's line is fitted where α is 30,000 to 200,000 per cm, and no gap is given where it ends well below the cells' lowest transitions. The index is at 633 nm, from ε∞ in a finite field, with that spectrum's dispersion.", "check_against_measurements": {"summary": "Against measurements on dense films and bulk glasses of oxides and oxynitrides, this method's mean error, and its root-mean-square error in a change, were: density 1% low and 5% (45 cases); Young's modulus 18% low and 21% (29 cases); index 1% high and 3% (34 cases); dielectric constant κ 3% low and 37% (76 cases); Tauc gap 13% low and 23% (31 cases, and 1 with no value). Over amorphous materials of all sorts, they were 1% high and 2% for 50 bond lengths, and 1% high and 13% for 53 coordination numbers. No formation energy or thermal conductivity was compared.", "properties": {"density": {"bar": "met", "least_change_taken_as_resolved": "12%"}, "Young's modulus": {"bar": "missed, with an error in a change of 21% (23% among films), against a bar of 11% and 64% for predicting no change", "least_change_taken_as_resolved": "26%"}, "refractive index": {"bar": "missed, with an error in a change of 4.1% among films, against a bar of 3.5% and 19% for predicting no change", "least_change_taken_as_resolved": "7%"}, "dielectric constant κ": {"bar": "missed, with an error in a change of 37% (45% among films), against a bar of 15% and 90% for predicting no change", "least_change_taken_as_resolved": "57%"}, "Tauc gap": {"bar": "missed, with an error in a change of 23%, against a bar of 9% and 39% for predicting no change", "least_change_taken_as_resolved": "26%"}, "mean bond length": {"bar": "missed, with an error in a change of 2.7% among films, against a bar of 2% and 22% for predicting no change", "least_change_taken_as_resolved": "4%"}, "mean coordination number": {"bar": "missed, with an error in a change of 13% (15% among films), against a bar of 10% and 69% for predicting no change", "least_change_taken_as_resolved": "17%"}}}, "atoms_in_the_cell": {"Al": 4, "Mg": 11, "O": 67, "Ta": 20}, "density_g_per_cm3": 6.867, "youngs_modulus_gpa": 127.753, "mean_coordination": 5.743, "mean_bond_length_angstrom": 2.002, "formation_energy_ev_per_atom": -3.083, "static_dielectric_constant": 16.243, "refractive_index": 2.023, "tauc_gap_ev": 4.834, "bulk_modulus_gpa": 110.161, "shear_modulus_gpa": 48.883, "electronic_dielectric_constant": 3.948, "hse06_gap_between_levels_at_gamma_ev": 4.833, "failures": [], "structure_from_the_learned_potential": {"cubic_cell_side_angstrom": 10.74, "positions_angstrom": {"Al": [[5.92, 4.322, 2.106], [1.202, 7.158, 7.975], [4.254, 2.215, 5.994], [3.457, 6.937, 9.787]], "Mg": [[4.348, 2.647, 10.546], [4.682, 7.552, 2.9], [3.134, 9.443, 7.429], [9.133, 0.481, 8.812], [9.861, 8.319, 3.354], [8.421, 4.23, 5.418], [3.111, 4.348, 8.082], [3.152, 2.832, 2.802], [2.524, 9.643, 3.667], [7.7, 0.656, 6.475], [5.428, 10.178, 1.359]], "O": [[5.428, 9.574, 10.074], [0.489, 9.706, 4.007], [1.498, 0.453, 9.959], [0.123, 0.971, 5.33], [5.949, 0.839, 4.022], [6.023, 8.224, 1.597], [2.695, 7.476, 3.434], [5.319, 3.759, 6.527], [3.59, 0.46, 8.506], [5.999, 1.807, 9.703], [2.265, 0.878, 3.074], [10.299, 7.264, 8.58], [9.049, 1.513, 10.605], [7.899, 3.944, 9.667], [7.586, 3.133, 1.646], [10.733, 1.948, 8.222], [3.26, 8.767, 5.489], [5.133, 9.323, 7.424], [0.199, 0.349, 1.659], [4.104, 6.101, 5.601], [5.073, 6.97, 9.09], [0.694, 7.689, 0.201], [4.899, 3.955, 9.028], [1.41, 5.536, 4.579], [6.985, 5.768, 5.27], [1.933, 2.541, 1.089], [4.474, 9.657, 3.175], [10.102, 4.132, 6.6], [7.723, 4.32, 7.33], [0.901, 3.059, 3.554], [7.241, 10.239, 8.43], [0.973, 8.011, 6.378], [2.411, 5.449, 9.785], [0.203, 6.859, 2.693], [7.002, 5.476, 1.229], [10.375, 4.001, 1.366], [9.029, 8.8, 1.52], [5.676, 7.964, 4.637], [2.511, 8.035, 8.76], [9.33, 4.786, 3.77], [4.019, 3.285, 4.527], [1.788, 5.254, 1.6], [1.413, 10.488, 7.195], [7.244, 0.338, 1.745], [9.158, 6.277, 0.528], [3.918, 0.501, 5.577], [7.03, 9.773, 5.461], [9.391, 10.378, 7.016], [9.316, 8.414, 5.257], [2.32, 2.973, 9.452], [8.087, 2.125, 5.065], [2.8, 2.564, 7.014], [7.335, 7.58, 7.22], [7.674, 7.88, 10.109], [5.071, 5.608, 3.088], [3.968, 0.719, 0.714], [9.643, 9.822, 10.107], [3.54, 7.173, 0.795], [4.605, 3.39, 1.536], [10.495, 4.256, 9.669], [9.217, 1.237, 2.92], [8.183, 2.0, 7.945], [8.004, 7.331, 3.353], [2.153, 9.344, 1.628], [5.764, 1.514, 7.126], [6.509, 3.631, 3.711], [2.112, 5.896, 7.142]], "Ta": [[5.123, 9.917, 4.954], [2.42, 6.894, 5.433], [7.336, 1.868, 3.384], [7.45, 7.763, 5.322], [1.357, 4.092, 0.041], [9.057, 0.193, 1.082], [5.301, 4.843, 4.858], [2.135, 0.453, 0.948], [6.341, 8.267, 8.689], [1.879, 7.373, 1.656], [0.391, 1.239, 3.537], [0.27, 4.926, 3.164], [1.82, 1.398, 8.217], [8.605, 4.319, 0.589], [7.6, 7.351, 1.526], [6.39, 3.205, 8.144], [9.455, 3.495, 8.136], [9.722, 7.925, 10.199], [5.478, 0.252, 8.788], [0.008, 9.782, 5.975]]}}, "structure_relaxed_by_dft": {"cubic_cell_side_angstrom": 10.7, "positions_angstrom": {"Al": [[5.961, 4.29, 2.127], [1.199, 7.134, 7.947], [4.233, 2.194, 5.971], [3.456, 6.911, 9.742]], "Mg": [[4.363, 2.632, 10.561], [4.664, 7.508, 2.857], [3.123, 9.427, 7.39], [9.089, 0.508, 8.78], [9.825, 8.297, 3.332], [8.371, 4.199, 5.386], [3.064, 4.32, 8.035], [3.15, 2.82, 2.805], [2.514, 9.61, 3.64], [7.633, 0.646, 6.474], [5.424, 10.127, 1.354]], "O": [[5.379, 9.499, 10.05], [0.489, 9.692, 3.974], [1.487, 0.466, 9.914], [0.144, 0.981, 5.34], [5.905, 0.855, 4.015], [6.011, 8.19, 1.585], [2.69, 7.456, 3.422], [5.26, 3.75, 6.524], [3.55, 0.467, 8.453], [5.986, 1.801, 9.684], [2.285, 0.871, 3.041], [10.251, 7.233, 8.526], [9.029, 1.569, 10.576], [7.807, 3.943, 9.615], [7.566, 3.121, 1.657], [10.627, 1.916, 8.172], [3.254, 8.747, 5.456], [5.11, 9.291, 7.407], [0.224, 0.397, 1.64], [4.108, 6.107, 5.615], [5.06, 6.91, 9.028], [0.697, 7.684, 0.193], [4.814, 3.92, 9.033], [1.431, 5.499, 4.568], [6.969, 5.756, 5.263], [2.02, 2.548, 1.048], [4.454, 9.622, 3.127], [10.05, 4.142, 6.573], [7.661, 4.302, 7.286], [0.967, 3.051, 3.527], [7.204, 10.198, 8.422], [0.972, 7.974, 6.347], [2.37, 5.446, 9.761], [0.2, 6.83, 2.681], [7.015, 5.441, 1.225], [10.374, 3.963, 1.378], [9.012, 8.779, 1.506], [5.654, 7.935, 4.592], [2.512, 8.016, 8.722], [9.292, 4.735, 3.757], [4.016, 3.274, 4.511], [1.805, 5.231, 1.618], [1.38, 10.406, 7.2], [7.236, 0.338, 1.757], [9.153, 6.247, 0.507], [3.873, 0.484, 5.558], [6.999, 9.737, 5.44], [9.331, 10.358, 6.989], [9.29, 8.394, 5.229], [2.187, 2.991, 9.347], [8.072, 2.079, 5.067], [2.766, 2.552, 6.962], [7.342, 7.55, 7.203], [7.648, 7.854, 10.079], [5.06, 5.577, 3.075], [3.996, 0.702, 0.654], [9.605, 9.816, 10.06], [3.555, 7.13, 0.793], [4.647, 3.332, 1.589], [10.363, 4.228, 9.681], [9.2, 1.23, 2.919], [8.097, 1.991, 7.927], [7.99, 7.293, 3.341], [2.155, 9.306, 1.604], [5.71, 1.504, 7.109], [6.535, 3.635, 3.752], [2.103, 5.867, 7.128]], "Ta": [[5.099, 9.884, 4.907], [2.418, 6.882, 5.416], [7.324, 1.861, 3.376], [7.425, 7.728, 5.294], [1.336, 4.08, 0.05], [9.049, 0.208, 1.069], [5.271, 4.833, 4.854], [2.16, 0.44, 0.934], [6.32, 8.228, 8.644], [1.878, 7.322, 1.643], [0.407, 1.237, 3.535], [0.281, 4.899, 3.166], [1.777, 1.399, 8.164], [8.611, 4.282, 0.551], [7.587, 7.314, 1.508], [6.328, 3.201, 8.133], [9.377, 3.485, 8.096], [9.687, 7.911, 10.143], [5.427, 0.24, 8.797], [10.691, 9.754, 5.954]]}}, "run_times": ["melt and quench on the learned potential PET-MAD-S 1.6 (with VASP's single points, to correct its pressure), 6 runs (96 to 102 atoms): 2,913 to 7,277 s each on 4 vCPUs (AMD EPYC, Intel Xeon).", "r²SCAN+rVV10 relaxation in VASP, 6 runs (96 to 102 atoms): 261 to 2,104 s each on 16 vCPUs (AMD EPYC, Intel Xeon).", "r²SCAN response to a field in VASP, 4 runs (96 to 102 atoms): 760 to 1,563 s each on 16 vCPUs (AMD EPYC, Intel Xeon).", "r²SCAN+rVV10 force constants in VASP, 4 runs (96 to 102 atoms): 384 to 679 s each on 16 vCPUs (AMD EPYC).", "r²SCAN+rVV10 elastic constants in VASP, 6 runs (96 to 102 atoms): 610 to 1,033 s each on 16 vCPUs (AMD EPYC, Intel Xeon).", "HSE06 levels in VASP, 4 runs (96 to 102 atoms): 146 to 272 s each on 16 vCPUs (AMD EPYC, Intel Xeon).", "r²SCAN optical spectrum in VASP, 4 runs (96 to 102 atoms): 370 to 864 s each on 16 vCPUs (AMD EPYC, Intel Xeon).", "r²SCAN response to a field in VASP (again, by damped steps, as the Born charges had missed their sum rule) (102 atoms): 2,857 s on 16 vCPUs (AMD EPYC)."]}